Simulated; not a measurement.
{"formula": "Pt2Ge", "space_group": "P-62m", "property": "cell", "units": {"volume": "Å³ per atom", "a": "Å", "c": "Å"}, "notes": ["A calculated cell leaves out zero-point and thermal expansion, unless its method names them.", "The starting structure is a calculated one from the Materials Project, with 9 atoms in the primitive cell.", "A method without structure_from relaxed the crystal itself. Its time sums all of its runs on this crystal, with any search of magnetic orders. A method with structure_from starts from that ground state, whose runs its time leaves out, and so does one with relaxed_again_from, which then relaxes the crystal by its own method. Runs on elements and free atoms, which many crystals share, are mostly left out too. Machines differ, so like runs' times can differ severalfold. K-points are counted before symmetry."], "calculated": {"learned potentials": [{"method": "MACE-MPA-0 (a learned potential that was trained on PBE), at its own relaxed structure and not DFT's", "program": "UPET 0.3.1; MACE 0.3.16; ASE 3.30", "calculation": "a look by learned potentials", "values": {"volume": 15.72}, "vCPU_hours": 0.42, "longest_run": "The learned potentials MACE-MPA-0, PET-MAD, PET-OMat and PET-OMATPES, relaxation in each (40 atoms): 37 s on 4 vCPUs (AMD EPYC)", "time_is_shared_with": ["PET-MAD", "PET-OMATPES", "PET-OMat"]}, {"method": "PET-MAD (a learned potential that was trained on r²SCAN), at its own relaxed structure and not DFT's", "program": "UPET 0.3.1; MACE 0.3.16; ASE 3.30", "calculation": "a look by learned potentials", "values": {"volume": 15.55}, "vCPU_hours": 0.42, "longest_run": "The learned potentials MACE-MPA-0, PET-MAD, PET-OMat and PET-OMATPES, relaxation in each (40 atoms): 37 s on 4 vCPUs (AMD EPYC)", "time_is_shared_with": ["PET-OMATPES", "PET-OMat", "MACE-MPA-0"]}, {"method": "PET-OMat (a learned potential that was trained on PBE), at its own relaxed structure and not DFT's", "program": "UPET 0.3.1; MACE 0.3.16; ASE 3.30", "calculation": "a look by learned potentials", "values": {"volume": 15.9}, "vCPU_hours": 0.42, "longest_run": "The learned potentials MACE-MPA-0, PET-MAD, PET-OMat and PET-OMATPES, relaxation in each (40 atoms): 37 s on 4 vCPUs (AMD EPYC)", "time_is_shared_with": ["PET-MAD", "PET-OMATPES", "MACE-MPA-0"]}, {"method": "PET-OMATPES (a learned potential that was trained on r²SCAN), at its own relaxed structure and not DFT's", "program": "UPET 0.3.1; MACE 0.3.16; ASE 3.30", "calculation": "a look by learned potentials", "values": {"volume": 15.53}, "vCPU_hours": 0.42, "longest_run": "The learned potentials MACE-MPA-0, PET-MAD, PET-OMat and PET-OMATPES, relaxation in each (40 atoms): 37 s on 4 vCPUs (AMD EPYC)", "time_is_shared_with": ["PET-MAD", "PET-OMat", "MACE-MPA-0"]}], "the local density approximation": [{"method": "LDA", "program": "our DFT code", "values": {"volume": 14.92, "a": 6.712, "c": 3.442}, "vCPU_hours": 0.17, "longest_run": "Our DFT code, LDA single point with band energies (9 atoms, 432 k-points, bands at 158 k-points): 32 s on 4 vCPUs (Intel Xeon)"}], "GGAs": [{"method": "AM05", "program": "VASP 6.6.1", "values": {"volume": 15.11, "a": 6.744, "c": 3.452}}, {"method": "BLYP", "program": "our DFT code", "values": {"volume": 17.15, "a": 6.966, "c": 3.673}, "vCPU_hours": 0.17, "longest_run": "Our DFT code, BLYP single point with band energies (9 atoms, 396 k-points, bands at 148 k-points): 35 s on 4 vCPUs (Intel Xeon)"}, {"method": "PBE", "program": "VASP 6.6.1", "values": {"volume": 15.87, "a": 6.821, "c": 3.546}}, {"method": "PBE", "program": "our DFT code", "values": {"volume": 15.86, "a": 6.818, "c": 3.544}, "vCPU_hours": 0.16, "longest_run": "Our DFT code, PBE single point with band energies (9 atoms, 396 k-points, bands at 158 k-points): 32 s on 4 vCPUs (Intel Xeon)"}, {"method": "PBEsol", "program": "our DFT code", "values": {"volume": 15.21, "a": 6.756, "c": 3.464}, "vCPU_hours": 0.17, "longest_run": "Our DFT code, PBEsol single point with band energies (9 atoms, 396 k-points, bands at 158 k-points): 32 s on 4 vCPUs (Intel Xeon)"}, {"method": "PBEsol", "program": "VASP 6.6.1", "values": {"volume": 15.23, "a": 6.751, "c": 3.471}}, {"method": "revPBE", "program": "our DFT code", "values": {"volume": 16.07, "a": 6.84, "c": 3.569}, "vCPU_hours": 0.17, "longest_run": "Our DFT code, revPBE single point with band energies (9 atoms, 396 k-points, bands at 148 k-points): 36 s on 4 vCPUs (Intel Xeon)"}, {"method": "RPBE", "program": "our DFT code", "values": {"volume": 16.16, "a": 6.849, "c": 3.58}, "vCPU_hours": 0.17, "longest_run": "Our DFT code, RPBE single point with band energies (9 atoms, 396 k-points, bands at 148 k-points): 39 s on 4 vCPUs (Intel Xeon)"}], "GGAs with dispersion forces": [{"method": "BEEF-vdW", "program": "VASP 6.6.1", "values": {"volume": 16.09, "a": 6.816, "c": 3.6}}, {"method": "optB86b-vdW", "program": "VASP 6.6.1", "values": {"volume": 15.54, "a": 6.796, "c": 3.497}}, {"method": "optB88-vdW", "program": "VASP 6.6.1", "values": {"volume": 15.94, "a": 6.836, "c": 3.545}}, {"method": "PBE+D3", "program": "our DFT code", "values": {"volume": 15.3, "a": 6.763, "c": 3.476}, "vCPU_hours": 0.16, "longest_run": "Our DFT code, PBE+D3 single point with band energies (9 atoms, 396 k-points, bands at 158 k-points): 32 s on 4 vCPUs (Intel Xeon)"}, {"method": "rev-vdW-DF2", "program": "VASP 6.6.1", "values": {"volume": 15.6, "a": 6.802, "c": 3.504}}, {"method": "revPBE+D3", "program": "our DFT code", "values": {"volume": 15.01, "a": 6.742, "c": 3.433}, "vCPU_hours": 0.16, "longest_run": "Our DFT code, revPBE+D3 single point with band energies (9 atoms, 432 k-points, bands at 158 k-points): 32 s on 4 vCPUs (Intel Xeon)"}, {"method": "rVV10", "program": "VASP 6.6.1", "values": {"volume": 16.43, "a": 6.907, "c": 3.578}}, {"method": "vdW-DF-cx", "program": "VASP 6.6.1", "values": {"volume": 15.31, "a": 6.765, "c": 3.476}}, {"method": "vdW-DF2", "program": "VASP 6.6.1", "values": {"volume": 18.02, "a": 7.084, "c": 3.73}}, {"method": "vdW-DF3-opt2", "program": "VASP 6.6.1", "values": {"volume": 15.56, "a": 6.8, "c": 3.496}}], "meta-GGAs": [{"method": "LAK", "program": "VASP 6.6.1", "values": {"volume": 16.15, "a": 6.76, "c": 3.673}}, {"method": "MS2", "program": "VASP 6.6.1", "values": {"volume": 15.06, "a": 6.724, "c": 3.462}}, {"method": "OFR2", "program": "VASP 6.6.1", "values": {"volume": 15.3, "a": 6.731, "c": 3.51}}, {"method": "revTPSS", "program": "VASP 6.6.1", "values": {"volume": 15.1, "a": 6.756, "c": 3.437}}, {"method": "r²SCAN", "program": "our DFT code", "values": {"volume": 15.48, "a": 6.724, "c": 3.558}, "vCPU_hours": 0.16, "longest_run": "Our DFT code, r²SCAN single point with band energies (9 atoms, 396 k-points, bands at 148 k-points): 27 s on 4 vCPUs (AMD EPYC)"}, {"method": "r²SCAN", "program": "VASP 6.6.1", "values": {"volume": 15.49, "a": 6.721, "c": 3.564}}, {"method": "r²SCAN", "program": "ABINIT 10.8.3", "values": {"volume": 15.55, "a": 6.734, "c": 3.563}}, {"method": "r²SCAN+D3", "program": "our DFT code", "values": {"volume": 15.23, "a": 6.694, "c": 3.531}, "vCPU_hours": 0.21, "longest_run": "Our DFT code, r²SCAN+D3 single point (9 atoms, 896 k-points): 29 s on 4 vCPUs (Intel Xeon)"}, {"method": "r²SCAN+D4", "program": "our DFT code", "values": {"volume": 15.33, "a": 6.707, "c": 3.543}, "vCPU_hours": 0.2, "longest_run": "Our DFT code, r²SCAN+D4 single point (9 atoms, 896 k-points): 30 s on 4 vCPUs (Intel Xeon)"}, {"method": "r²SCAN+rVV10", "program": "our DFT code", "values": {"volume": 15.29, "a": 6.704, "c": 3.535}, "vCPU_hours": 0.3, "longest_run": "Our DFT code, r²SCAN+rVV10 single point (9 atoms, 896 k-points): 33 s on 4 vCPUs (Intel Xeon)"}, {"method": "r²SCAN-L", "program": "VASP 6.6.1", "values": {"volume": 15.86, "a": 6.795, "c": 3.569}}, {"method": "SCAN", "program": "VASP 6.6.1", "values": {"volume": 15.14, "a": 6.687, "c": 3.519}}], "hybrid functionals": [{"method": "B3LYP", "program": "our DFT code", "values": {"volume": 16.31, "a": 6.821, "c": 3.644}, "vCPU_hours": 2.9, "longest_run": "Our DFT code, B3LYP relaxation (9 atoms, 112 k-points, 7 steps): 5.7 min on 16 vCPUs (AMD EPYC)"}, {"method": "HSE06", "program": "our DFT code", "values": {"volume": 15.3, "a": 6.693, "c": 3.549}, "vCPU_hours": 1.5, "longest_run": "Our DFT code, HSE06 relaxation (9 atoms, 112 k-points, 6 steps): 1.9 min on 16 vCPUs (AMD EPYC)"}, {"method": "HSE06", "program": "VASP 6.6.1", "values": {"volume": 15.31, "a": 6.581, "c": 3.674}}, {"method": "HSE06+D3", "program": "our DFT code", "values": {"volume": 14.65, "a": 6.618, "c": 3.478}, "vCPU_hours": 1.9, "longest_run": "Our DFT code, HSE06+D3 relaxation (9 atoms, 112 k-points, 6 steps): 2.8 min on 16 vCPUs (AMD EPYC)"}, {"method": "HSEsol", "program": "our DFT code", "values": {"volume": 14.93, "a": 6.643, "c": 3.517}, "vCPU_hours": 2.1, "longest_run": "Our DFT code, HSEsol relaxation (9 atoms, 112 k-points, 6 steps): 3.7 min on 16 vCPUs (AMD EPYC)"}, {"method": "PBE0", "program": "our DFT code", "values": {"volume": 15.3, "a": 6.695, "c": 3.546}, "vCPU_hours": 3.6, "longest_run": "Our DFT code, PBE0 relaxation (9 atoms, 112 k-points, 6 steps): 5.9 min on 16 vCPUs (AMD EPYC)"}, {"method": "r²SCAN0", "program": "our DFT code", "values": {"volume": 15.09, "a": 6.649, "c": 3.547}, "vCPU_hours": 3.8, "longest_run": "Our DFT code, r²SCAN0 single point (9 atoms, 112 k-points, spin-polarised): 4.8 min on 16 vCPUs (AMD EPYC)"}, {"method": "r²SCANh", "program": "our DFT code", "values": {"volume": 15.31, "a": 6.685, "c": 3.561}, "vCPU_hours": 2.6, "longest_run": "Our DFT code, r²SCANh relaxation (9 atoms, 112 k-points, 6 steps): 4.2 min on 16 vCPUs (AMD EPYC)"}]}}